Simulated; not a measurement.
{"formula": "C16H14O2", "space_group": "P2_1", "property": "Bader charges", "method": {"name": "r²SCAN+rVV10, with Bader's analysis of the density", "program": "our DFT code", "known_error": "In our tests on over 100 crystals, our DFT code's and VASP's mean charges of an element differed by 0.01 e in the median, and by about 0.3 e at most, in perchlorates, where our DFT code's match a calculation with all the electrons."}, "notes": ["Sites are numbered by element in the order of the structure's list, and are given only where an element's atoms differ by 0.05 e or more.", "A Bader charge is not an oxidation state: in a salt it's usually smaller, and in an alloy it also counts how the atoms share the space.", "Our own script averages the atoms' charges, and gives any maximum of the density on a bond between two like atoms of a non-metal or metalloid to those atoms.", "The remaining notes are on the crystal's structure and ground state.", "In a crystal of molecules, the gap in r²SCAN+rVV10 was typically 35 to 45% narrower than by G₀W₀ in our tests."], "values": {"mean_charges_e": {"C": 0.09, "H": 0.07, "O": -1.17}, "charges_of_unlike_sites_e": {"C1": -0.04, "C2": 0.99, "C3": -0.04, "C4": -0.04, "C5": -0.05, "C6": -0.04, "C7": -0.03, "C8": -0.07, "C9": -0.05, "C10": -0.03, "C11": 0.53, "C12": -0.05, "C13": -0.04, "C14": -0.02, "C15": -0.06, "C16": 0.43}, "mean_basin_volumes_Å3": {"C": 10.6, "H": 6.3, "O": 16.3}}, "structure": {"cell": {"a": 5.868, "b": 7.526, "c": 13.321, "beta": 95.83}, "sites": [["C", "2a", 0.0054, 0, 0.0642], ["C", "2a", 0.0169, 0.6014, 0.7616], ["C", "2a", 0.0053, 0.3734, 0.4747], ["C", "2a", 0.0688, 0.7939, 0.6166], ["C", "2a", 0.082, 0.1933, 0.3318], ["C", "2a", 0.1067, 0.0961, 0.1474], ["C", "2a", 0.0995, 0.9986, 0.9738], ["C", "2a", 0.1846, 0.6681, 0.285], ["C", "2a", 0.2303, 0.3501, 0.5169], ["C", "2a", 0.3072, 0.1916, 0.1361], ["C", "2a", 0.3001, 0.0951, 0.9634], ["C", "2a", 0.309, 0.1727, 0.3732], ["C", "2a", 0.3812, 0.2495, 0.4661], ["C", "2a", 0.4052, 0.1907, 0.0454], ["C", "2a", 0.3934, 0.6773, 0.255], ["C", "2a", 0.438, 0.7043, 0.1482], ["H", "2a", 0.0202, 0.9259, 0.9093], ["H", "2a", 0.1118, 0.9535, 0.4865], ["H", "2a", 0.0317, 0.675, 0.2318], ["H", "2a", 0.152, 0.4289, 0.9278], ["H", "2a", 0.1581, 0.6543, 0.3639], ["H", "2a", 0.2441, 0.8096, 0.6497], ["H", "2a", 0.2851, 0.4101, 0.5894], ["H", "2a", 0.286, 0.6744, 0.0965], ["H", "2a", 0.3873, 0.2714, 0.1974], ["H", "2a", 0.4266, 0.0924, 0.3346], ["H", "2a", 0.4552, 0.1707, 0.6907], ["H", "2a", 0.4393, 0.7651, 0.9608], ["H", "2a", 0.4444, 0.7288, 0.5006], ["H", "2a", 0.492, 0.8415, 0.1361], ["O", "2a", 0.2089, 0.5349, 0.7623], ["O", "2a", 0.3761, 0.0879, 0.8715]], "relaxed_in": "r²SCAN+rVV10", "starting_structure": "a measured one from the Crystallography Open Database"}, "ground_state": {"method": "r²SCAN+rVV10", "program": "our DFT code", "energy_above_hull_meV_per_atom": 210, "magnetic_order": "none"}, "notes_on_the_results": {"notes": ["The remaining notes are on the crystal's structure and ground state.", "Its volume ends 9% smaller than in the measured structure from which it began. The calculation leaves out thermal and zero-point expansion."]}, "run_times": {"this_property": ["Our DFT code, r²SCAN+rVV10 single point with Bader charges (64 atoms, 72 k-points): 36 s on 16 vCPUs (AMD EPYC)."]}}